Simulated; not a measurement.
{"formula": "Ca4GeSb", "space_group": "C2/c", "property": "Bader charges", "method": {"name": "r²SCAN, with Bader's analysis of the density", "program": "our DFT code", "known_error": "In our tests on over 100 crystals, our DFT code's and VASP's mean charges of an element differed by 0.01 e in the median, and by about 0.3 e at most, in perchlorates, where our DFT code's match a calculation with all the electrons."}, "notes": ["Sites are numbered by element in the order of the structure's list, and are given only where an element's atoms differ by 0.05 e or more.", "A Bader charge is not an oxidation state: in a salt it's usually smaller, and in an alloy it also counts how the atoms share the space.", "Our own script averages the atoms' charges, and gives any maximum of the density on a bond between two like atoms of a non-metal or metalloid to those atoms.", "The values leave out spin–orbit coupling."], "caution": "Some of these results are doubtful; see the notes after them.", "values": {"mean_charges_e": null}, "structure": {"cell": {"a": 9.576, "b": 13.727, "c": 6.807, "beta": 122.3}, "sites": [["Ca", "8f", 0.1171, 0.1757, 0.0963], ["Ca", "8f", 0.2068, 0.4373, 0.2829], ["Ge", "4e", 0, 0.9988, 0.25], ["Sb", "4e", 0, 0.6355, 0.25]], "relaxed_in": "r²SCAN", "starting_structure": "a calculated one from the Alexandria database"}, "ground_state": {"method": "r²SCAN", "program": "our DFT code", "energy_above_hull_meV_per_atom": 102, "magnetic_order": "ferromagnetic"}, "notes_on_the_results": {"notes": ["A run for this analysis departs from the ground state's: a moment differs by 0.29 μB. So one of the two isn't converged, or they are in different states. For that reason its figures, which follow, don't count as the crystal's values.", "Bader charges, in e, as each element's mean: Ca +1.13, Ge −2.22 and Sb −2.30.", "Where an element's atoms differ, their charges by site are: Ca1 +1.01 and Ca2 +1.25.", "The atoms' regions have mean volumes, in Å³, of: Ca 21.5, Ge 43.8 and Sb 59.2.", "The remaining notes are on the crystal's structure and ground state.", "DFT often gives a metal weak moments that the real one lacks, so this one's may not be real."]}, "run_times": {"this_property": ["Our DFT code, r²SCAN single point with Bader charges (12 atoms, 240 k-points, spin-polarised): 2.4 min on 16 vCPUs (Intel Xeon)."]}}